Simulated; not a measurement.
{"formula": "CaLa3S4", "space_group": "Cmmm", "property": "Bader charges", "method": {"name": "r²SCAN, with Bader's analysis of the density", "program": "our DFT code", "known_error": "In our tests on over 100 crystals, our DFT code's and VASP's mean charges of an element differed by 0.01 e in the median, and by about 0.3 e at most, in perchlorates, where our DFT code's match a calculation with all the electrons."}, "notes": ["Sites are numbered by element in the order of the structure's list, and are given only where an element's atoms differ by 0.05 e or more.", "A Bader charge is not an oxidation state: in a salt it's usually smaller, and in an alloy it also counts how the atoms share the space.", "Our own script averages the atoms' charges, and gives any maximum of the density on a bond between two like atoms of a non-metal or metalloid to those atoms.", "Electrons between the atoms, as in an electride, count as an atom's unless the density has a maximum there."], "structure": {"cell": {"a": 8.298, "b": 11.697, "c": 4.114}, "sites": [["Ca", "2a", 0, 0, 0], ["La", "2b", 0.5, 0, 0], ["La", "4f", 0.25, 0.25, 0.5], ["S", "4h", 0.2408, 0, 0.5], ["S", "4i", 0, 0.2446, 0]], "relaxed_in": "r²SCAN", "starting_structure": "a calculated one from the Alexandria database"}, "values": {"mean_charges_e": {"Ca": 1.47, "La": 1.6, "S": -1.57}, "charges_of_unlike_sites_e": {"La1": 1.56, "La2": 1.62}, "mean_basin_volumes_Å3": {"Ca": 13.6, "La": 22.7, "S": 29.5}}, "ground_state": {"method": "r²SCAN", "program": "our DFT code", "energy_above_hull_meV_per_atom": 35, "magnetic_order": "none"}, "run_times": {"this_property": ["Our DFT code, r²SCAN single point with Bader charges (8 atoms, 432 k-points): 23 s on 4 vCPUs (AMD EPYC)."]}}